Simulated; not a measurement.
{"formula": "FrPd2F5", "space_group": "Imma", "property": "band gap", "method": {"name": "HSE06, without phonons or spin–orbit coupling", "program": "dft", "known_error": "In our one test on a magnet of a 4d or 5d metal HSE06's gap was about 2 eV wider than the measured one, and in 44 magnetic insulators of 3d metals it missed by 0.7 eV on average."}, "notes": ["HSE06's band edges were sought on its k-mesh, at points where the ground state's bands lie at or near their edges, and where its own levels pointed to a narrower gap. So a place that symmetry doesn't fix is usually taken from those bands, and is only rough.", "Excitations within a partly filled d shell can absorb light far below this gap.", "Spin–orbit coupling, which is left out, may change this gap.", "Coordinates of k are in the reciprocal axes of the conventional cell.", "The remaining notes are on the crystal's structure and ground state.", "Nearly all the compounds of Fr from which the hull is built are copies of like elements' compounds, so a missing competing phase is likelier than usual.", "r²SCAN can choose the wrong magnetic order, or give one to a crystal that really has none."], "structure": {"cell": {"a": 6.586, "b": 7.98, "c": 10.771}, "sites": [["Fr", "4e", 0, 0.25, 0.6137], ["Pd", "4a", 0, 0, 0], ["Pd", "4c", 0.25, 0.25, 0.25], ["F", "4e", 0, 0.25, 0.9206], ["F", "16j", 0.248, 0.0744, 0.121]], "relaxed_in": "r²SCAN", "starting_structure": "a guess, made by putting other elements into another crystal's structure, with its cell estimated from like compounds, by learned potentials and a fit to DFT's volumes"}, "values": {"band_gap_eV": 2.68, "gap_type": "indirect", "valence_top_at": "Γ", "conduction_bottom_at": "near k = (0.4, 0.32, 0.74)", "least_direct_gap_eV": 2.73, "least_direct_gap_at": "Γ", "band_gap_with_spin_orbit_eV": null}, "ground_state": {"method": "r²SCAN", "program": "dft", "energy_above_hull_meV_per_atom": 0, "band_gap_eV": 0.99, "band_gap_with_spin_orbit_eV": 0.97, "magnetic_order": "antiferromagnetic"}, "notes_on_the_results": {"notes": ["HSE06 with spin–orbit coupling isn't set up here for magnets. The change that the coupling makes in r²SCAN would leave a gap of 2.66 eV, but what it does to this partly filled shell there needn't hold in HSE06."]}, "run_times": {"this_property": ["HSE06 single point with band energies (16 atoms, 32 k-points, bands at 3 k-points, spin-polarised): 42 s on 32 vCPUs (Intel Xeon)."]}}